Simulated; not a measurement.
{"material": "GaSe-type GaInS₂ (S–In–Ga–S from the bottom) on PtSe₂, parallel", "series": ["One layer on PtSe₂, parallel, on a common lattice: the upper layer changes", "GaSe-type GaInS₂ (S–In–Ga–S from the bottom) on one layer, parallel, on a common lattice: the lower layer changes"], "method": "Plane-wave PAW DFT in VASP, with static nuclei and a dipole correction, for a free-standing stack. It's relaxed in r²SCAN+rVV10 at 480 eV and 12×12 k-points, and again in each of rev-vdW-DF2, optB86b-vdW and LDA, on that method's own lattice. The layers are strained to one lattice, at which their tensions cancel, so there is no moiré. HSE06-D3(BJ) gives single points on the r²SCAN+rVV10 structures, at 350 eV and 9×9 k-points. Levels are generalised Kohn–Sham ones, on the mesh and the lines of symmetry, or for HSE06 on its mesh and at the main method's edges and valleys. Spin–orbit coupling is left out unless it's named, and starts with spin were tried in r²SCAN+rVV10. Each layer's type of structure is assumed, and it may never have been made in that form. The whole upper layer is shifted along the cell's long diagonal, and at each shift only its mean place in the plane is held. Each stacking keeps its symmetry, which in the hollows is threefold. Barriers and stresses are read from a Fourier series through those energies and slopes. Real bilayers switch by moving their walls, so the barrier gives no coercive field. The FFT grids are set by hand, so that compared runs share them, and VASP warns wherever one is under its accurate size.", "definitions": "In the eclipsed stacking the facing anions lie over each other, and the hollow ones are a third and two thirds of the cell's long diagonal from it. A stacking's letters are its planes' sites from the bottom, with capitals for the anions and a space between layers. Two layers are parallel if the sites run the same way from the first plane of each to its second. The binding energy is against the layers alone on the same lattice, per area of one interface, and a spacing is between the facing planes of atoms. The potential's step is the electrostatic potential in the vacuum above less that below, and so is positive where the dipole points up. An electron's vacuum level is that much higher below than above. The polarisation is the dipole per area, which is ε₀ times the step. The moved electrons are those that cross the middle of a gap as the layers are put together.", "known_errors": ["Against measurements, r²SCAN+rVV10's mean absolute error, as a share of their mean, is 16% for the steps of BN's and four dichalcogenides' parallel stacks of 2 to 6 layers (chiefly Wang et al., arXiv:2108.07659, and Cao et al., arXiv:2407.20303; 14 values, mostly too low; 18% in changes between like cases, with 13 of 16 the right way; mark met); 2.8% for a BN bilayer's steps up to 1.7 GPa (arXiv:2609.30491; 5 values, mostly too high; 13% in changes between like cases, with 10 of 10 the right way; mark met); 6% for the splittings at K between the layers of WSe₂ (2 values; 36% in changes between like cases, with 1 of 1 the right way; mark met); 7% for bilayers' shear modes (10 values, mostly too low; 29% in changes between like cases, with 4 of 4 the right way; mark met); 6% for their breathing modes (7 values, mostly too low; 48% in changes between like cases, with 5 of 5 the right way; mark met); 51% for a shear wall's width in WS₂ (Weston et al., arXiv:1911.12664, who don't define it; 1 value, too high; mark missed); 0.3% for hexagonal layers' lattice constants, against their bulk crystals' (11 values, mostly too high; 2.2% in changes between like cases, with 53 of 53 the right way; mark met); 1.6% for the distances between layers' middles, against their bulk crystals' (13 values, mostly too high; 3.4% in changes between like cases, with 67 of 67 the right way; mark met). The marks are our own, and were set beforehand.", "Barriers and binding energies weren't checked against measurements. In an early sample of these bilayers, the bridge's energy differs from the RPA's by 6% (40 cases, and 30% at worst) in r²SCAN+rVV10, and by 77% (40 cases, mostly above, and 124% at worst) in HSE06-D3(BJ). Neither the RPA nor HSE06-D3(BJ) has its own spacings, on which that energy depends steeply.", "The LDA has no long-range dispersion. Its binding energies in an early sample of bilayers differ from r²SCAN+rVV10's by 34% (144 cases, mostly below, and 50% at worst).", "In an early sample, Quantum ESPRESSO differs from VASP by 7% (47 cases, mostly below, and at worst −9.9 against +1.9 mV) in the step, and 11% (56 cases, mostly below, and 18% at worst) in the bridge's energy. Each such percentage is the sum of the differences' sizes over the sum of the values'. A later case can differ by more than the sample's worst.", "A Janus layer's own step differs between the codes through Quantum ESPRESSO's potentials, which were made for PBE. In one MoSSe layer its step is 11% under VASP's with PseudoDojo's and 5% over with SG15's, while harder potentials move VASP's by under 2%.", "Band edges and gaps weren't checked against measurements. These methods' gaps, HSE06's included, are usually under a free layer's quasiparticle gap."], "layers_from_the_bottom": [{"layer": "PtSe₂", "structure": "octahedral (T)", "r²SCAN+rVV10": {"own_lattice_constant_A": 3.687, "strain_percent": 0.3, "size_of_its_own_step_V": 0.0}}, {"layer": "GaSe-type GaInS₂ (S–In–Ga–S from the bottom)", "structure": "of GaSe's type", "r²SCAN+rVV10": {"own_lattice_constant_A": 3.709, "strain_percent": -0.31, "size_of_its_own_step_V": 0.418}}], "symmetry": "The two hollow stackings aren't related by symmetry, so they can differ in energy, and their dipoles needn't be opposite.", "lattice_constant_A": {"r²SCAN+rVV10": 3.698, "rev-vdW-DF2": 3.723, "optB86b-vdW": 3.717, "LDA": 3.669}, "binding_energy_in_the_lower_hollow_meV_per_A2": {"r²SCAN+rVV10": 16.65, "LDA": 11.12}, "stackings": {"first hollow": {"sites": "AbC AbbA", "spacing_A": {"r²SCAN+rVV10": 3.062, "rev-vdW-DF2": 2.897, "optB86b-vdW": 2.913, "LDA": 2.708}, "potential's_step_mV": {"r²SCAN+rVV10": 505.9, "rev-vdW-DF2": 412.6, "optB86b-vdW": 421.2, "LDA": 481.0, "HSE06-D3(BJ)": 518.2}, "upward_force_left_on_the_upper_layer_eV_per_A_per_cell": {"HSE06-D3(BJ)": -0.111}, "electrons_moved_up_1e12_per_cm2": {"r²SCAN+rVV10": [-2.49]}, "shear_mode_of_rigid_layers_per_cm": {"r²SCAN+rVV10": 14.6, "rev-vdW-DF2": 16.7, "optB86b-vdW": 16.5, "LDA": 19.9}, "breathing_mode_of_rigid_layers_per_cm": {"r²SCAN+rVV10": 24.0, "rev-vdW-DF2": 24.3, "optB86b-vdW": 24.2, "LDA": 25.0}, "gap_eV": {"r²SCAN+rVV10": 1.543, "rev-vdW-DF2": 0.992, "rev-vdW-DF2 with spin–orbit coupling": 0.878, "optB86b-vdW": 1.034, "LDA": 0.995, "HSE06": 1.925}, "valence_and_conduction_edges_against_the_vacuum_above_eV": {"r²SCAN+rVV10": [-5.426, -3.883], "rev-vdW-DF2": [-5.365, -4.373], "rev-vdW-DF2 with spin–orbit coupling": [-5.249, -4.372], "optB86b-vdW": [-5.321, -4.287], "LDA": [-5.183, -4.188], "HSE06": [-5.614, -3.689]}, "their_places": {"r²SCAN+rVV10": ["0.25 of the way from Γ to K, with 82% and 18% on the layers from the bottom", "0.48 of the way from Γ to M, with 94% and 6% on the layers from the bottom"], "rev-vdW-DF2 with spin–orbit coupling": ["0.28 of the way from Γ to K, with 83% and 17% on the layers from the bottom", "Γ, with 8% and 92% on the layers from the bottom"], "HSE06": ["Γ, with 100% and 0% on the layers from the bottom", "Γ, with 3% and 97% on the layers from the bottom"]}}, "second hollow": {"sites": "AbC BccB", "energy_over_the_first_hollow_meV_per_cell": {"r²SCAN+rVV10": -3.46, "optB86b-vdW": 5.17, "LDA": 6.87, "HSE06-D3(BJ)": 8.57}, "spacing_A": {"r²SCAN+rVV10": 3.126, "rev-vdW-DF2": 3.041, "optB86b-vdW": 3.043, "LDA": 2.92}, "potential's_step_mV": {"r²SCAN+rVV10": 432.0, "rev-vdW-DF2": 337.2, "optB86b-vdW": 348.0, "LDA": 374.4, "HSE06-D3(BJ)": 448.4}, "upward_force_left_on_the_upper_layer_eV_per_A_per_cell": {"HSE06-D3(BJ)": -0.107}, "electrons_moved_up_1e12_per_cm2": {"r²SCAN+rVV10": [-0.5]}, "shear_mode_of_rigid_layers_per_cm": {"r²SCAN+rVV10": 13.8, "rev-vdW-DF2": 13.3, "optB86b-vdW": 13.4, "LDA": 14.1}, "breathing_mode_of_rigid_layers_per_cm": {"r²SCAN+rVV10": 27.0, "rev-vdW-DF2": 27.3, "optB86b-vdW": 27.4, "LDA": 28.8}, "gap_eV": {"r²SCAN+rVV10": 1.572, "rev-vdW-DF2": 1.098, "rev-vdW-DF2 with spin–orbit coupling": 0.966, "optB86b-vdW": 1.135, "LDA": 1.157, "HSE06": 1.956}, "valence_and_conduction_edges_against_the_vacuum_above_eV": {"r²SCAN+rVV10": [-5.522, -3.951], "rev-vdW-DF2": [-5.499, -4.401], "rev-vdW-DF2 with spin–orbit coupling": [-5.366, -4.4], "optB86b-vdW": [-5.446, -4.311], "LDA": [-5.393, -4.236], "HSE06": [-5.674, -3.719]}, "their_places": {"r²SCAN+rVV10": ["0.24 of the way from Γ to K, with 82% and 18% on the layers from the bottom", "0.48 of the way from Γ to M, with 95% and 5% on the layers from the bottom"], "rev-vdW-DF2 with spin–orbit coupling": ["Γ, with 100% and 0% on the layers from the bottom", "Γ, with 6% and 94% on the layers from the bottom"], "HSE06": ["Γ, with 100% and 0% on the layers from the bottom", "0.44 of the way from Γ to M, with 95% and 5% on the layers from the bottom"]}}, "bridge": {"sites": "midway between the hollows", "energy_over_the_first_hollow_meV_per_cell": {"r²SCAN+rVV10": 13.63, "LDA": 22.58, "HSE06-D3(BJ)": 31.23}, "spacing_A": {"r²SCAN+rVV10": 3.221, "LDA": 2.986}, "potential's_step_mV": {"r²SCAN+rVV10": 456.9, "LDA": 404.0, "HSE06-D3(BJ)": 473.5}, "upward_force_left_on_the_upper_layer_eV_per_A_per_cell": {"HSE06-D3(BJ)": -0.107}}, "eclipsed": {"sites": "AbC CaaC", "energy_over_the_first_hollow_meV_per_cell": {"r²SCAN+rVV10": 71.48, "optB86b-vdW": 81.4, "LDA": 73.59, "HSE06-D3(BJ)": 130.96}, "spacing_A": {"r²SCAN+rVV10": 3.762, "rev-vdW-DF2": 3.655, "optB86b-vdW": 3.653, "LDA": 3.606}, "potential's_step_mV": {"r²SCAN+rVV10": 415.3, "rev-vdW-DF2": 323.2, "optB86b-vdW": 336.4, "LDA": 353.8, "HSE06-D3(BJ)": 440.1}, "upward_force_left_on_the_upper_layer_eV_per_A_per_cell": {"HSE06-D3(BJ)": -0.09}}}, "sliding_between_the_hollows": {"change_in_the_step_from_the_first_to_the_second_mV": {"r²SCAN+rVV10": -73.9, "rev-vdW-DF2": -75.5, "optB86b-vdW": -73.2, "LDA": -106.6, "HSE06-D3(BJ)": -69.8}, "half_the_change_in_polarisation_pC_per_m": {"r²SCAN+rVV10": 0.327, "rev-vdW-DF2": 0.334, "optB86b-vdW": 0.324, "LDA": 0.472, "HSE06-D3(BJ)": 0.309}, "methods_agree_on_that_change's_sign": "yes", "methods_agree_on_the_lower_hollow": "no", "barrier_from_the_lower_hollow_meV_per_cell": {"r²SCAN+rVV10": 17.22, "LDA": 22.65}, "barrier_from_the_lower_hollow_meV_per_A2": {"r²SCAN+rVV10": 1.454, "LDA": 1.942}, "barrier_from_the_higher_hollow_meV_per_cell": {"r²SCAN+rVV10": 13.76, "LDA": 15.77}, "largest_shear_stress_out_of_the_lower_hollow_MPa": {"r²SCAN+rVV10": 315.0, "optB86b-vdW": 396.0, "LDA": 507.0}}, "r²SCAN+rVV10_along_the_long_diagonal": {"shift_from_the_eclipsed_stacking_A": [0.0, 1.068, 2.135, 2.669, 3.203, 3.736, 4.27, 5.338], "energy_meV_per_cell": [71.48, 45.47, 0.0, 8.71, 13.63, 5.42, -3.46, 43.69], "spacing_A": [3.762, 3.494, 3.062, 3.154, 3.221, 3.179, 3.126, 3.491], "potential's_step_mV": [415.3, 440.3, 505.9, 485.5, 456.9, 438.3, 432.0, 428.0]}, "r²SCAN+rVV10_structure_in_the_second_hollow": {"cell_A": [[3.2026, -1.849, 0.0], [3.2026, 1.849, 0.0], [0.0, 0.0, 25.0]], "fractional_positions": {"Se": "0.0000 0.0000 0.2858; 0.6667 0.6667 0.3914", "Pt": "0.3333 0.3333 0.3387", "S": "0.3333 0.3333 0.5165; 0.3333 0.3333 0.7133", "In": "0.6667 0.6667 0.5674", "Ga": "0.6667 0.6667 0.6722"}}, "run_times": ["r²SCAN+rVV10 relaxation in VASP, 10 runs (3 to 4 atoms): 47 to 598 s each on 8 vCPUs (AMD EPYC, Intel Xeon).", "r²SCAN+rVV10 relaxation in VASP, 10 runs (4 to 7 atoms): 334 to 1,456 s each on 16 vCPUs (AMD EPYC, Intel Xeon).", "r²SCAN+rVV10 single point and bands in VASP, 2 runs (7 atoms): 196 to 215 s each on 32 vCPUs (AMD EPYC, Intel Xeon).", "r²SCAN+rVV10 single points in VASP, 2 runs (7 atoms): 618 to 628 s each on 16 vCPUs (AMD EPYC).", "rev-vdW-DF2 relaxation in VASP, 13 runs (3 to 7 atoms): 44 to 362 s each on 8 vCPUs (AMD EPYC, Intel Xeon).", "rev-vdW-DF2 relaxation in VASP, 5 runs (7 atoms): 284 to 500 s each on 16 vCPUs (AMD EPYC, Intel Xeon).", "rev-vdW-DF2 single point and bands in VASP, 2 runs (7 atoms): 211 to 234 s each on 16 vCPUs (AMD EPYC, Intel Xeon).", "rev-vdW-DF2 single point and bands with spin–orbit coupling in VASP, 2 runs (7 atoms): 548 to 778 s each on 32 vCPUs (AMD EPYC, Intel Xeon).", "rev-vdW-DF2 single points in VASP, 2 runs (7 atoms): 648 to 657 s each on 8 vCPUs (AMD EPYC).", "optB86b-vdW relaxation in VASP, 13 runs (3 to 7 atoms): 48 to 411 s each on 8 vCPUs (AMD EPYC, Intel Xeon).", "optB86b-vdW relaxation in VASP, 5 runs (7 atoms): 296 to 458 s each on 16 vCPUs (AMD EPYC).", "optB86b-vdW single point and bands in VASP, 2 runs (7 atoms): 123 to 158 s each on 16 vCPUs (AMD EPYC, Intel Xeon).", "optB86b-vdW single points in VASP, 2 runs (7 atoms): 632 to 842 s each on 8 vCPUs (AMD EPYC, Intel Xeon).", "LDA relaxation in VASP, 13 runs (3 to 7 atoms): 29 to 532 s each on 8 vCPUs (AMD EPYC, Intel Xeon).", "LDA relaxation in VASP, 5 runs (7 atoms): 345 to 711 s each on 16 vCPUs (AMD EPYC).", "LDA single point and bands in VASP, 2 runs (7 atoms): 208 to 225 s each on 16 vCPUs (AMD EPYC).", "LDA single points in VASP, 2 runs (7 atoms): 459 to 513 s each on 8 vCPUs (AMD EPYC).", "HSE06-D3(BJ) single point in VASP, 4 runs (7 atoms): 1,412 to 1,880 s each on 32 vCPUs (AMD EPYC).", "r²SCAN+rVV10 single points with spin in VASP, 2 runs (7 atoms): 444 to 606 s each on 16 vCPUs (AMD EPYC).", "r²SCAN+rVV10 single points of the layers, together and alone, in VASP, 2 runs (7 atoms): 342 to 493 s each on 16 vCPUs (AMD EPYC, Intel Xeon).", "r²SCAN+rVV10 relaxation in VASP (7 atoms): 553 s on 32 vCPUs (AMD EPYC)."]}